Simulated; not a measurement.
{"formula": "AgPtAsO6", "space_group": "P-31c", "property": "orbital make-up of the electronic states", "method": {"name": "r²SCAN, with Löwdin's projections of the states", "program": "our DFT code", "known_error": "In our tests on 61 crystals, our DFT code and VASP agreed within 0.05 eV on a centre and 1 point on a share nine times in ten, but another choice of orbitals often changes a share by 10 to 60% of itself, and typically moves a centre by 0.1 eV, or by 0.3 for an early metal's d and 0.7 for a metal's p."}, "notes": ["Our DFT code projects the states on free atoms' orbitals, made orthogonal by Löwdin's method, and our own script averages over energy, so counts and shares are approximate.", "A shell's centre is the mean energy of the middle 80% of its filled states, over all its element's atoms, and its marks are the means around their 10% and 90% points. Its count includes its share of the bonds, so a formally empty shell has one too.", "What a shell has below the lowest energy that is counted, as in the 2s bands of N, O and F, is left out, so its count can be short.", "Energies are from the Fermi level, and states are counted down to −12 eV, or −17 for As 4s. A shell may have gaps between its marks, so its centre is a mean and needn't be a level. Weight in a distant band can pull a mark far out, and the centre too.", "Densities of states are of both spins, and are converged to about 5%, except beside narrow peaks and in dips. Those at the Fermi level are averaged over about 0.1 eV, so beside a steep edge they take in its tail.", "The rest of the states lies in shells that aren't named, such as most elements' outer s, or in no orbital, as between the atoms. Most metals' empty p shells aren't projected on, so their neighbours' counts and shares take in part of that weight.", "These states are calculated without spin–orbit coupling, which would split Pt 5d.", "The remaining notes are on the crystal's structure and ground state.", "Without a U, r²SCAN can turn an insulating oxide or halide with moments into a metal.", "r²SCAN can give a metal moments that are too large, or that the real one lacks, and can choose the wrong order."], "values": {"filled_shells": {"Ag 4d": {"electrons_per_atom": 9.3, "centre_eV": -3.17, "lower_mark_eV": -5.2, "upper_mark_eV": -1.1}, "Pt 5d": {"electrons_per_atom": 7.4, "centre_eV": -4.41, "lower_mark_eV": -7.4, "upper_mark_eV": -0.6}, "As 4s": {"electrons_per_atom": 0.7, "centre_eV": -9.83, "lower_mark_eV": -10.4, "upper_mark_eV": -4.5}, "As 4p": {"electrons_per_atom": 1.1, "centre_eV": -6.21, "lower_mark_eV": -7.6, "upper_mark_eV": -2.8}, "O 2p": {"electrons_per_atom": 4.9, "centre_eV": -3.73, "lower_mark_eV": -7.2, "upper_mark_eV": -0.9}}, "states_at_the_fermi_level_per_eV_per_atom": 0.28, "mean_states_per_eV_per_atom_in_ranges_from_the_fermi_level": {"−1.5 to 0 eV": 0.63, "−0.3 to 0 eV": 0.41, "0 to 0.3 eV": 0.49, "0 to 1.5 eV": 0.15}, "shares_at_the_fermi_level_percent": {"O 2p": 55, "Ag 4d": 27, "Pt 5d": 14, "As 4p": 1, "the rest": 3}, "states_at_the_fermi_level_per_eV_per_atom_of_its_element": {"Ag 4d": 0.67, "Pt 5d": 0.35, "As 4s": 0.005, "As 4p": 0.022, "O 2p": 0.23}}, "structure": {"cell": {"a": 5.041, "c": 9.232}, "sites": [["Ag", "2b", 0, 0, 0], ["Pt", "2c", "1/3", "2/3", 0.25], ["As", "2d", "2/3", "1/3", 0.25], ["O", "12i", 0.0185, 0.379, 0.6369]], "relaxed_in": "r²SCAN", "starting_structure": "a calculated one from the Alexandria database"}, "ground_state": {"method": "r²SCAN", "program": "our DFT code", "energy_above_hull_meV_per_atom": 60, "magnetic_order": "antiferromagnetic"}, "notes_on_the_results": {"notes": ["Within 1.5 eV of the Fermi level the density of states, per eV and atom and averaged over about 0.1 eV, is highest (0.89) at −1.05 eV. It stays above half of that from −1.38 to −0.12 eV. Within 1.5 eV of the Fermi level it is lowest (0.000) at the upper end of that range."]}, "run_times": {"this_property": ["Our DFT code, r²SCAN single point with density of states (18 atoms, 256 k-points, 1,575-point k-mesh for the density of states, spin-polarised): 67 s on 16 vCPUs (AMD EPYC)."]}}